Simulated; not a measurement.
{"material": "amorphous As₂₄Sb₂₁Ge₉Se₄₆", "nominal_atomic_percent": {"As": 24.0, "Ge": 9.0, "Sb": 21.0, "Se": 46.0}, "how_its_cells_were_made": "A learned potential (a NEP) cooled 6 melts of about 100 atoms (starting temperature 1200 K) at 0.7 K/ps, under 0.3 GPa, and another, PET-MAD, annealed them. VASP, in r²SCAN+rVV10 without spin, then relaxed each glass's atoms and volume at 0 K. The melts were cooled under a load, which was chosen to bring six trial glasses near their measured densities. So fast a quench leaves more disorder than a real glass has, and the composition may really crystallise or unmix.", "cell": "Number 3 of 6. One cell's values scatter about the glass's.", "atoms_in_the_cell": {"As": 23, "Ge": 9, "Sb": 21, "Se": 45}, "structure": {"method": "A learned potential's quench, last relaxed in r²SCAN+rVV10 by our DFT code.", "cubic_cell_side_angstrom": 14.351, "positions_angstrom": {"As": [[3.09, 2.87, 6.12], [2.13, 7.94, 8.79], [8.94, 6.83, 4.41], [8.33, 7.63, 10.05], [6.84, 6.87, 3.0], [1.23, 8.53, 1.93], [13.88, 10.26, 2.48], [9.92, 13.2, 14.29], [6.72, 11.69, 5.38], [3.02, 10.61, 11.77], [9.33, 1.25, 1.89], [13.04, 10.88, 0.19], [11.4, 4.52, 1.59], [7.35, 6.08, 13.75], [10.7, 12.32, 12.12], [7.84, 5.04, 1.64], [13.41, 3.18, 2.03], [12.12, 6.43, 3.0], [8.01, 11.79, 0.57], [11.05, 11.62, 1.48], [1.66, 1.62, 7.7], [11.22, 4.8, 8.44], [3.2, 8.7, 5.2]], "Ge": [[3.82, 1.59, 13.92], [10.85, 8.24, 7.0], [5.24, 9.95, 10.65], [11.81, 8.75, 0.03], [8.8, 5.62, 8.7], [1.56, 8.81, 11.04], [8.98, 0.05, 8.81], [13.99, 6.69, 1.44], [7.75, 5.97, 6.44]], "Sb": [[4.32, 6.7, 13.07], [5.47, 3.77, 1.92], [6.3, 2.61, 7.92], [7.26, 8.41, 0.75], [14.2, 7.2, 7.48], [11.72, 0.42, 11.64], [11.94, 13.78, 7.03], [0.68, 4.52, 9.78], [4.49, 6.29, 5.18], [6.96, 0.39, 2.98], [8.4, 11.68, 10.84], [2.45, 10.28, 7.54], [1.1, 1.3, 11.6], [2.68, 12.84, 0.15], [9.59, 6.56, 12.28], [13.79, 3.82, 4.6], [0.08, 14.34, 2.3], [14.01, 12.13, 10.67], [9.87, 3.43, 3.49], [4.11, 10.45, 3.28], [11.69, 13.66, 3.08]], "Se": [[12.85, 6.28, 9.65], [9.18, 9.01, 5.51], [10.43, 8.68, 9.29], [10.72, 1.5, 9.53], [2.02, 2.97, 13.29], [12.93, 9.39, 6.99], [4.76, 8.92, 0.11], [2.21, 12.01, 9.99], [6.64, 3.96, 5.7], [8.19, 1.17, 6.89], [3.4, 0.56, 1.67], [10.83, 8.25, 2.18], [8.43, 12.99, 4.2], [3.77, 14.13, 12.4], [11.01, 2.25, 13.4], [6.6, 9.93, 3.73], [1.72, 7.04, 12.61], [5.72, 2.94, 13.8], [1.22, 12.01, 2.89], [6.25, 13.39, 0.88], [5.07, 7.5, 10.67], [12.94, 6.82, 13.65], [0.92, 4.72, 1.56], [9.99, 9.06, 12.88], [7.35, 14.04, 10.46], [9.98, 12.36, 8.1], [1.52, 2.24, 4.4], [0.21, 13.79, 14.1], [14.01, 12.67, 8.12], [14.04, 3.0, 7.83], [13.63, 9.59, 11.09], [4.53, 12.56, 4.79], [4.0, 5.79, 1.71], [13.61, 3.29, 11.52], [7.4, 4.01, 9.78], [2.73, 2.37, 9.76], [5.98, 7.45, 6.96], [11.33, 5.93, 6.34], [4.9, 10.57, 8.25], [6.89, 11.11, 12.83], [8.74, 2.21, 14.09], [1.16, 7.83, 4.26], [2.73, 5.1, 6.87], [12.46, 12.17, 5.06], [11.69, 2.32, 5.13]]}}, "density": {"method": "The volume that VASP's r²SCAN+rVV10 gave after the learned potential's quench.", "known_error": "It was about 4% under the measured density in 32 chalcogenide glasses and films.", "g_per_cm3": 4.77}, "thermal_conductivity": {"method": "Calculated by the harmonic theory of Allen and Feldman, in r²SCAN+rVV10 without spin, by our plane-wave PAW DFT code. That relaxed the cell's atoms again at its volume, to 0.003 eV/Å, and found its force constants by perturbation theory, at 300 eV and Γ. They were interpolated to 4×4×4 wavevectors, with the long-ranged forces of the Born charges. A mode's diffusivity sums its couplings to the others by the heat flux, and we gave that sum's delta function a Gaussian's standard deviation of 0.39 meV, which is four spacings of the lower half of the modes. The modes have Bose–Einstein statistics, and the structure is frozen at every temperature. Anharmonicity, the long free paths of sound waves, any electrons' heat and a film's interfaces are left out.", "known_error": "It usually reads low, and it failed its check on changes. For about 35 chalcogenide glasses and films at room temperature, it gave a median of about 0.75 of the measured value, and 0.6 to 1.15 for eight in ten. Most bulk selenides read about 0.7, as did Ge₂Sb₂Te₅, the best-measured film, while one laboratory's films and two Te-rich glasses mostly read high. It followed the changes among bulk Ge–Ga–Se glasses, but among like tellurides it did worse than assuming none. Other temperatures are unchecked, and many such glasses soften or crystallise below 600 K.", "at_300_k_w_per_m_k": 0.144, "along_x_y_and_z_at_300_k_w_per_m_k": [0.158, 0.127, 0.148], "by_temperature_w_per_m_k": {"100 K": 0.132, "150 K": 0.139, "200 K": 0.142, "250 K": 0.143, "300 K": 0.144, "400 K": 0.145, "500 K": 0.145, "600 K": 0.146}}, "dielectric_response": {"method": "Perturbation theory in r²SCAN+rVV10 by our DFT code, on one shifted k-point, with the ions' part from the harmonic modes at Γ. One soft mode can dominate that part in a cell.", "known_error": "These weren't checked against measurements, and defect levels in a quenched cell's gap can inflate them. In 99 chalcogenide cells the electronic constant was a median 6% above that of a method in VASP, and the static one 9%. In this cell, the program warned that the k-points may be too few for this response.", "electronic_dielectric_constant": 10.5, "static_dielectric_constant": 18.0, "mean_born_charges_e": {"As": 0.1, "Ge": 2.15, "Sb": 2.36, "Se": -1.58}}, "run_times": ["r²SCAN+rVV10 relaxation, perturbation theory with a field and Allen–Feldman sums in our DFT code (98 atoms): 1,147 s on 16 vCPUs (AMD EPYC)."]}